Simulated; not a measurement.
{"formula": "VMo5", "space_group": "Cmmm", "property": "orbital make-up of the electronic states", "method": {"name": "r²SCAN, with Löwdin's projections of the states", "program": "our DFT code", "known_error": "In our tests on 61 crystals, our DFT code and VASP agreed within 0.05 eV on a centre and 1 point on a share nine times in ten, but another choice of orbitals often changes a share by 10 to 60% of itself, and typically moves a centre by 0.1 eV, or by 0.3 for an early metal's d and 0.7 for a metal's p."}, "notes": ["Our DFT code projects the states on free atoms' orbitals, made orthogonal by Löwdin's method, and our own script averages over energy, so counts and shares are approximate.", "A shell's centre is the mean energy of the middle 80% of its filled states, over all its element's atoms, and its marks are the means around their 10% and 90% points. Its count includes its share of the bonds, so a formally empty shell has one too.", "Energies are from the Fermi level, and states are counted down to −17 eV. A shell may have gaps between its marks, so its centre is a mean and needn't be a level. Weight in a distant band can pull a mark far out, and the centre too.", "Densities of states are of both spins, and are converged to about 5%, except beside narrow peaks and in dips. Those at the Fermi level are averaged over about 0.1 eV, so beside a steep edge they take in its tail.", "The rest of the states lies in shells that aren't named, such as most elements' outer s, or in no orbital, as between the atoms. Most metals' empty p shells aren't projected on, so their neighbours' counts and shares take in part of that weight."], "caution": "The crystal's structure or ground state is in some doubt; see the notes after the results.", "structure": {"cell": {"a": 4.419, "b": 13.237, "c": 3.125}, "sites": [["V", "2a", 0, 0, 0], ["Mo", "2c", 0.5, 0, 0.5], ["Mo", "4i", 0, 0.3345, 0], ["Mo", "4j", 0, 0.1651, 0.5]], "relaxed_in": "r²SCAN", "starting_structure": "a calculated one from the Alexandria database"}, "values": {"filled_shells": {"V 3d": {"electrons_per_atom": 3.8, "centre_eV": -1.87, "lower_mark_eV": -3.8, "upper_mark_eV": -0.6}, "Mo 4d": {"electrons_per_atom": 5.2, "centre_eV": -2.77, "lower_mark_eV": -4.6, "upper_mark_eV": -1.0}}, "states_at_the_fermi_level_per_eV_per_atom": 0.49, "mean_states_per_eV_per_atom_in_ranges_from_the_fermi_level": {"−1.5 to 0 eV": 0.88, "−0.3 to 0 eV": 0.49, "0 to 0.3 eV": 0.53, "0 to 1.5 eV": 0.84}, "shares_at_the_fermi_level_percent": {"Mo 4d": 68, "V 3d": 17, "the rest": 15}, "states_at_the_fermi_level_per_eV_per_atom_of_its_element": {"V 3d": 0.51, "Mo 4d": 0.4}}, "ground_state": {"method": "r²SCAN", "program": "our DFT code", "energy_above_hull_meV_per_atom": 6, "magnetic_order": "none"}, "notes_on_the_results": {"notes": ["Within 1.5 eV of the Fermi level the density of states, per eV and atom and averaged over about 0.1 eV, is highest (1.45) at the lower end of that range. Within 1.5 eV of the Fermi level it is lowest (0.48) at −0.20 eV.", "The remaining notes are on the crystal's structure and ground state.", "The crystal lies 6 meV per atom above another structure of this formula, one from Alexandria in space group Cmmm too but with its atoms arranged differently."]}, "run_times": {"this_property": ["Our DFT code, r²SCAN single point with density of states (6 atoms, 891 k-points, 5,376-point k-mesh for the density of states): 25 s on 16 vCPUs (AMD EPYC)."]}}